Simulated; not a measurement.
{"formula": "Sr3Cu2Fe2O5S2", "space_group": "I4/mmm", "property": "surface energy and band edges", "of": {"face": "(0 0 1)", "termination": "half a plane of Cu, with S at 1.40 Å beneath it as cut"}, "method": {"name": "r²SCAN on a slab, with HSE06 for the band edges that are marked so", "program": "dft", "known_error": "Magnets with a gap are untested, and on ten faces of other crystals ionisation energies were on average 0.8 eV too low in r²SCAN and 0.4 eV off in HSE06, and up to 1.7 and 1.1 too low."}, "notes": ["The slab was started in the crystal's magnetic order, and no other was tried at the face.", "The moments are sizes, for each element's outermost atoms, however deep those lie. Each is within a sphere whose radius is about 0.4 of its atom's shortest bond, so a change in that bond at the face changes the value by that alone.", "The cut leaves half of one plane on each side, and a face that ends in a whole plane can have very different values.", "The cut breaks 26.3 Cu–S (2.40 Å) bonds per nm², besides 13.1 Cu–Cu (2.76 Å) contacts, for the two new faces together.", "The slab's atoms weren't shaken in DFT, so any distortion that orders the orbitals at the face may have been missed. In our tests with a U on six faces whose ions have a choice of orbitals, shaking lowered two surface energies, by 12 and 23%.", "The slab is bare and stoichiometric. A learned potential (PET-OMat) chose its cut and starting positions, from which r²SCAN relaxed it, with its middle held. A reconstruction may have been missed.", "The remaining notes are on the crystal's structure and ground state.", "r²SCAN can choose the wrong magnetic order, or give one to a crystal that really has none."], "caution": "The crystal's structure or ground state is in some doubt; see the notes after the results.", "structure": {"cell": {"a": 3.901, "c": 26.477}, "sites": [["Sr", "2a", 0, 0, 0], ["Sr", "4e", 0, 0, 0.1414], ["Cu", "4d", 0, 0.5, 0.25], ["Fe", "4e", 0, 0, 0.4291], ["O", "2b", 0, 0, 0.5], ["O", "8g", 0, 0.5, 0.0811], ["S", "4e", 0, 0, 0.3028]], "relaxed_in": "r²SCAN", "starting_structure": "a calculated one from the Materials Project", "slab": {"atoms": 56, "thickness_A": 26.5, "surface_cell": {"a": 5.52, "b": 5.52, "gamma": 90.0}}}, "values": {"surface_energy_J_per_m2": 0.9, "ionisation_energy_eV": 5.02, "electron_affinity_eV": 4.14, "ionisation_energy_hse06_eV": 5.57, "electron_affinity_hse06_eV": 3.25, "gap_at_face_eV": 0.88, "tensile_surface_stress_averaged_over_directions_N_per_m": -1.0, "outer_atoms_move_out_from_slab_middle_A": {"Cu": -0.56}, "moment_within_spheres_of_topmost_atoms_μB": {"Fe": 3.58}, "their_moment_within_spheres_in_the_crystal_μB": {"Fe": 3.58}}, "ground_state": {"method": "r²SCAN", "program": "dft", "energy_above_hull_meV_per_atom": 0, "magnetic_order": "antiferromagnetic"}, "notes_on_the_results": {"notes": ["The remaining notes are on the crystal's structure and ground state.", "Without a U, the gap in r²SCAN of a compound with moments on an open d shell can be several times too narrow."]}, "run_times": {"this_property": ["The learned potential PET-OMat, first guess at the structure, which DFT may not use (28 atoms): 9 s on 4 vCPUs (Intel Xeon).", "The learned potential PET-OMat, screening and relaxations of candidate slabs, 4 runs: from 86 s (at most 96 atoms, 1 face) to 3.9 min (at most 197 atoms, 6 faces) on 16 vCPUs (AMD EPYC), summing to 10 min.", "r²SCAN single point, 17 runs (spin-polarised): from 35 s (28 atoms, 108 k-points) to 31 min (168 atoms, 8 k-points, cell with vacuum) on 16 vCPUs (AMD EPYC), summing to 1.9 h.", "r²SCAN single point (168 atoms, 28 k-points, spin-polarised, cell with vacuum): 38 min on 32 vCPUs (Intel Xeon).", "r²SCAN single point (28 atoms, 9 k-points, spin-polarised, cell with vacuum): 48 s on 4 vCPUs (AMD EPYC).", "r²SCAN relaxation in a fixed cell, 8 runs (spin-polarised, cell with vacuum): from 40 s (28 atoms, 16 k-points, 5 steps) to 11 min (140 atoms, 6 k-points, 10 steps) on 16 vCPUs (AMD EPYC), summing to 46 min.", "r²SCAN relaxation in a fixed cell (168 atoms, 15 k-points, spin-polarised, cell with vacuum, 5 steps): 7.9 min on 32 vCPUs (AMD EPYC).", "HSE06 single point with band energies (28 atoms, 20 k-points, bands at 3 k-points, spin-polarised): 1.7 min on 16 vCPUs (AMD EPYC).", "r²SCAN single point with band energies (28 atoms, 20 k-points, bands at 1 k-point, spin-polarised): 39 s on 4 vCPUs (AMD EPYC).", "r²SCAN single point with band energies, 4 runs (spin-polarised): from 22 s (28 atoms, 60 k-points, bands at 1 k-point) to 21 min (140 atoms, 12 k-points, bands at 17 k-points, cell with vacuum) on 16 vCPUs (AMD EPYC), summing to 35 min.", "HSE06 single point, 2 runs (6 k-points, spin-polarised, cell with vacuum): 11 min (84 atoms) and 34 min (112 atoms) on 32 vCPUs (Intel Xeon).", "HSE06 single point, 2 runs (spin-polarised, cell with vacuum): 86 s (28 atoms, 9 k-points) and 20 min (84 atoms, 6 k-points) on 16 vCPUs (AMD EPYC).", "Together these used 109 vCPU-hours.", "These runs were for 5 cuts of its faces together."]}}